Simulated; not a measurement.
{"formula": "Zr5Fe2", "space_group": "C2/c", "property": "relaxed structure and formation energy", "method": {"name": "r²SCAN", "program": "dft", "known_error": "On magnetic metals in our tests, it missed measured formation enthalpies by 0.08 eV per atom and volumes by 2% on average. Its competing phases and elements may have used any of our builds. Put on one zero, their energies agreed within 0.13 meV per atom in nine of ten, but about one magnetic run in fifty ended in another state."}, "notes": ["A learned potential took the relaxation's first steps, and DFT finished it. No distortion of lower symmetry was looked for, except any that an order of spins or orbitals brings, so the crystal may be unstable against one.", "The hull is built from a list of measured and predicted phases of these elements, in the same method. Most of those were relaxed by a learned potential and then loosely by DFT, which in a few left the potential's cell as it was.", "In our tests the cohesive energies of 22 transition metals missed by 0.4 eV per atom on average, and a compound carries its elements' errors in proportion.", "The states at the Fermi level are averaged over about 0.1 eV.", "A label such as Zr1 counts that element's sites, in the structure's order.", "The formation energy is relative to ω-Zr (lower in r²SCAN than its usual form) and ferromagnetic bcc Fe.", "Our list of phases has no other structure of this formula, so none was compared.", "r²SCAN puts the magnetic metals Cr, Fe and Co too low in energy beside many of their compounds, so one that has been made can seem unstable, most of all where that element is among its competing phases. In our tests, the formation energies of CoSb, Co₂P, Zr₂Co, HfCo₂, FeGe, FeSi and Cr₃Si lay about 0.1 to 0.2 eV per atom above measured ones, but those of Pt's alloys with Cr or Fe (CrPt₃, FePt, FePt₃ and Fe₃Pt) lay about as far below."], "caution": "Some of these results are doubtful; see the notes after them.", "values": {"formation_energy_eV_per_atom": 0.05, "energy_above_hull_meV_per_atom": 136, "cohesive_energy_eV_per_atom": 5.35, "band_gap_eV": 0.0, "states_at_fermi_level_per_eV_per_atom": 1.02, "unenhanced_sommerfeld_coefficient_mJ_per_K2_per_mol_of_atoms": 2.41, "density_g_per_cm3": 6.79, "volume_Å3_per_atom": 19.83, "magnetic_order": "antiferromagnetic", "kind_of_order_is_decided_in_this_method": true, "net_moment_μB_per_formula_unit": 0.0, "dimensions_of_bonding": 3, "is_polar": false, "nearest_neighbours_Å": {"Zr–Fe": 2.47}, "neighbours": {"Zr1": "4 Fe (2 at 2.63 and 2 at 2.68 Å) and 10 Zr at 3.17 to 3.61 Å", "Zr2": "3 Fe (1 at 2.47, 1 at 2.58 and 1 at 3.24 Å, the nearest two 135° apart) and 11 Zr at 3.17 to 3.61 Å", "Zr3": "3 Fe (1 at 2.52, 1 at 2.69 and 1 at 2.88 Å) and 10 Zr at 3.22 to 3.55 Å", "Fe": "8 Zr (7 at 2.47 to 2.88 and 1 at 3.24 Å)"}, "lowest_mixture_of_other_formulas": [{"formula": "Zr", "share_of_atoms": 0.571}, {"formula": "ZrFe2", "space_group": "Fd-3m", "share_of_atoms": 0.429, "formation_energy_eV_per_atom": -0.199, "structure_is_from": "the Materials Project"}], "energy_above_that_mixture_meV_per_atom": 136}, "structure": {"cell": {"a": 14.936, "b": 5.905, "c": 6.321, "beta": 95.29}, "sites": [["Zr", "4e", 0, 0.0713, 0.25], ["Zr", "8f", 0.0931, 0.3854, 0.9162], ["Zr", "8f", 0.2193, 0.0674, 0.316], ["Fe", "8f", 0.1117, 0.2099, 0.5691]], "relaxed_in": "r²SCAN", "before_relaxation": {"source": "a calculated one from the Alexandria database", "space_group": "C2/c", "cell": {"a": 14.958, "b": 5.876, "c": 6.369, "beta": 95.65}, "sites": [["Zr", "4e", 0, 0.0739, 0.25], ["Zr", "8f", 0.0936, 0.3878, 0.9176], ["Zr", "8f", 0.2189, 0.0698, 0.3154], ["Fe", "8f", 0.1106, 0.2053, 0.572]]}}, "notes_on_the_results": {"notes": ["The relaxed crystal is itself among the listed phases, one from Alexandria.", "DFT often gives a metal weak moments that the real one lacks, so this one's may not be real."]}, "run_times": {"relaxation_and_ground_state": ["The learned potential PET-OMat, first guess at the structure, which DFT may not use (14 atoms): 11 s on 4 vCPUs (AMD EPYC).", "r²SCAN single point, 2 runs (14 atoms, 36 k-points, spin-polarised): 31 to 36 s each on 4 vCPUs (AMD EPYC).", "r²SCAN single point, 25 runs: from 8 s (14 atoms, 192 k-points, light settings) to 2.5 min (28 atoms, 120 k-points, spin-polarised, light settings) on 16 vCPUs, summing to 18 min.", "r²SCAN relaxation, 8 runs (14 atoms, spin-polarised): from 46 s (120 k-points, 8 steps) to 88 s (162 k-points, 7 steps) on 16 vCPUs (AMD EPYC), summing to 9.4 min.", "r²SCAN single point (14 atoms, 162 k-points, spin-polarised, light settings): 38 s on 16 vCPUs (AMD EPYC).", "r²SCAN single point with band energies (14 atoms, 360 k-points, bands at 233 k-points, spin-polarised): 2.0 min on 16 vCPUs (AMD EPYC).", "Together these used 8.2 vCPU-hours."]}}